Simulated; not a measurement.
{"formula": "SrCo2Ga2", "space_group": "I4/mmm", "property": "magnetic moments under pressure", "method": {"name": "r²SCAN, from cells of slightly less and more volume with the shape and atoms relaxed, at 0 K", "program": "dft", "known_error": "In our tests of r²SCAN on three strongly magnetic metals, the net moment's fall with pressure was within 12% of the measured one in two of them, but three times too small in YFe₂, and in 29 crystals whose d ln m/d ln V was 1 or more, another meta-GGA found no magnetic order in half, and typically differed by a factor of two in the rest."}, "notes": ["The remaining notes are on the crystal's structure and ground state.", "r²SCAN puts the magnetic metals Cr, Fe and Co too low in energy beside many of their compounds, so one that has been made can seem unstable, most of all where that element is among its competing phases.", "r²SCAN can give a metal moments that are too large, or that the real one lacks, and can choose the wrong order."], "values": {"log_moment_slope_with_log_volume": 1.47, "hydrostatic_bulk_modulus_GPa": 54.1}, "structure": {"cell": {"a": 4.238, "c": 10.228}, "sites": [["Sr", "2a", 0, 0, 0], ["Co", "4d", 0, 0.5, 0.25], ["Ga", "4e", 0, 0, 0.3513]], "relaxed_in": "r²SCAN", "starting_structure": "a calculated one from the Alexandria database"}, "ground_state": {"method": "r²SCAN", "program": "dft", "energy_above_hull_meV_per_atom": 204, "magnetic_order": "antiferromagnetic"}, "notes_on_the_results": {"notes": ["With 2% less and more volume (steps of 0.02 in ln V), and the shape and atoms relaxed, in the same magnetic order, the pressure changes by +1.15 and −1.01 GPa, which is a bulk modulus of 54.1 GPa. Each 1% of volume changes a by 0.23% and c by 0.54%.", "The integral of the spin density's size, which is 0.63 μB per atom, changes by −3.08% when squeezed and by +2.80% when stretched, so d ln m/d ln V is 1.47."]}, "run_times": {"this_property": ["r²SCAN relaxation in a fixed cell, 5 runs (5 atoms, 972 k-points, spin-polarised): from 20 s (1 step) to 33 s (3 steps) on 16 vCPUs (Intel Xeon), summing to 2.1 min."]}}